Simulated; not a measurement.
{"formula": "Mg6AuSn2", "space_group": "Immm", "property": "optical response and colour of a metal", "method": {"name": "r²SCAN", "program": "dft", "known_error": "In our tests on 21 metals, its reflectance near 633 nm missed the measured one by 4 percentage points in the median, but by 19 to 28 in copper, TiN and AuAl₂, and in an earlier test by 38 in VN."}, "notes": ["The spectrum is that of independent particles, without local fields or spin–orbit coupling. The free electrons' damping isn't calculated, but taken as 0.1 eV. The transitions between bands are smeared by 0.1 eV, and their lifetimes, which would smooth peaks and dips, are left out.", "A reflectance is a flat surface's at normal incidence, and the colour is that of its mirror reflection in daylight. They and ε are means over polarisations. The film is free-standing and has that mean ε, and the sunlight is AM1.5G. The sphere is far smaller than the wavelength, and a value for a range is a mean over photon energy. The dip is the lowest clear local minimum from 390 to 750 nm, and its place is only rough.", "The lowest plasmon is taken as the first energy at which ε₁ rises through zero with an ε₂ under 2, or under 5 if that zero is sharp. The strongest peak of energy loss can lie far higher. Over 8 eV ε₁ often grazes zero, so the plasmon can be many eV wide, and another zero could have counted. Its energy hasn't been tested against measurement."], "structure": {"cell": {"a": 4.686, "b": 6.696, "c": 14.071}, "sites": [["Mg", "4g", 0, 0.2276, 0], ["Mg", "8l", 0, 0.2592, 0.3423], ["Au", "2b", 0, 0.5, 0.5], ["Sn", "4j", 0.5, 0, 0.3332]], "relaxed_in": "r²SCAN", "starting_structure": "a calculated one from the Alexandria database"}, "values": {"unscreened_plasma_energy_of_free_electrons_eV": 4.51, "least_unscreened_plasma_energy_over_polarisations_eV": 4.25, "polarisation_of_plasmon_and_onset": "along c", "lowest_plasmon_eV": 11.25, "interband_onset_eV": null, "reflectance_percent": {"450 nm": 54, "550 nm": 43, "633 nm": 31, "650 nm": 32}, "permittivity_at_633_nm": {"ε1": 4.6, "ε2": 7.6}, "dip_in_reflectance": {"wavelength_nm": 630, "reflectance_percent": 31}, "interband_ε2": {"0.5 eV": 47, "0.75 eV": 25, "1 eV": 20, "1.25 eV": 13, "1.5 eV": 12, "2 eV": 7.6, "3 eV": 23, "5 eV": 4.3}, "colour_CIELAB": {"L*": 70, "a*": -5, "b*": -13, "C*": 14}, "sunlight_absorbed_by_an_opaque_piece_percent": 45, "daylight_through_a_10_nm_film_percent": 33, "width_of_hyperbolic_range_eV": 0.0, "absorption_of_a_small_sphere_in_water_um2_per_um3": {"400 to 700 nm": 12, "700 to 1350 nm": 10}, "mean_interband_ε2_from_800_to_2500_nm": 21}, "ground_state": {"method": "r²SCAN", "program": "dft", "energy_above_hull_meV_per_atom": 58, "magnetic_order": "none"}, "notes_on_the_results": {"notes": ["The free electrons' plasma energy is 4.51 eV (4.5 along a, 4.3 along b and 4.7 along c). The plasmon is given for light polarised along c, where the crystal conducts best. That polarisation's ε₁ first rises through zero at 1.82 eV, but with an ε₂ of 8.1 that is too damped to count as a plasmon. The lowest zero that is sharp, or has little loss, is the plasmon at 11.25 eV.", "Up to 8 eV, the mean ε₂ of the transitions between bands has a local peak of 25 at 2.9 eV. For light polarised along c, the ε₂ of the transitions between bands is already over 1 at 0.3 eV, the lowest energy that is looked at, so no onset is given. A clear window, in which it stays under 1 just above the plasmon, is looked for only where the plasmon lies under 5 eV.", "At 633 nm, depending on the polarisation, it reflects 30% along a, 32% along b and 32% along c, a contrast of 2 points.", "Between 0.5 and 5 eV, a small sphere of it in water absorbs with its most prominent peak at 1.76 eV, where its cross-section for each volume is 19 μm² per μm³ and ε is −1.5 + 8.8i for the polarisation that absorbs most. By 5 eV that cross-section has risen further, to 117. The sphere's plasmon needs ε₁ near −3.5 and a small ε₂.", "From 2.59 eV to 2.91 eV, ε₁ is negative for one polarisation and positive for another, and that is the widest of several such stretches. But to count as hyperbolic it has to be larger in size than ε₂ in both, and no such range is 0.05 eV wide. Within that stretch it comes nearest at 2.87 eV, where ε is 7.4 + 39i along a, −3.1 + 19i along b and −0.52 + 17i along c."]}, "run_times": {"this_property": ["r²SCAN single point with independent-particle optics (9 atoms, 243 k-points, 117 bands, k·p interpolation between the k-points): 91 s on 4 vCPUs (AMD EPYC)."]}}